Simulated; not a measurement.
{"formula": "Y4NiAl12", "space_group": "Im-3m", "property": "plasma frequency and Fermi velocity", "method": {"name": "r²SCAN", "program": "The DFT code and BoltzTraP2 26.3.1", "known_error": "In our tests on 28 metals, its plasma frequencies missed the measured ones by 13% in the median and were mostly too high, most of all in the magnets Fe and FeSn, at 1.7 and 2.6 times the measured."}, "notes": ["BoltzTraP2 interpolated the bands from 1140 irreducible k-points. The sums over the Fermi surface are at 300 K, without spin–orbit coupling. The plasma frequency is Drude's, unscreened. All electrons are taken to have one mean free path λ, which isn't calculated. Correlations that make electrons heavier are left out."], "values": {"plasma_frequency_eV": 3.21, "rms_fermi_velocity_1e5_m_per_s": 4.75, "resistivity_times_mean_free_path_1e-16_ohm_m2": 24.9}, "structure": {"cell": {"a": 8.56}, "sites": [["Y", "8c", 0.25, 0.25, 0.25], ["Ni", "2a", 0, 0, 0], ["Al", "12d", 0.25, 0, 0.5], ["Al", "12e", 0.2822, 0, 0]], "relaxed_in": "r²SCAN", "starting_structure": "a calculated one from the Alexandria database"}, "ground_state": {"method": "r²SCAN", "program": "dft", "energy_above_hull_meV_per_atom": 24, "magnetic_order": "none"}, "notes_on_the_results": {"notes": ["On their own k-mesh, these sums have 0.32 states per eV and atom at the Fermi level."]}, "run_times": {"this_property": ["r²SCAN single point with band energies (17 atoms, 6×6×6 k-mesh, bands at 20 k-points): 17 s on 4 vCPUs (AMD EPYC).", "r²SCAN single point with band energies, 10 runs (17 atoms, 6×6×6 k-mesh): from 8 s (bands at 35 k-points) to 38 s (bands at 1,140 k-points) on 16 vCPUs, summing to 3.0 min.", "BoltzTraP2, band interpolation and Boltzmann transport, 6 runs (17 atoms, 6 bands): from 5 s (20 irreducible k-points) to 28 s (1,140 irreducible k-points) on 4 vCPUs (AMD EPYC), summing to 69 s.", "Together these used 53 vCPU-minutes."]}}